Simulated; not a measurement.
{"formula": "Y6CS2", "space_group": "C2/m", "property": "a calculation that gave no result", "of": {"calculation": "the peeling of one layer"}, "method": {"name": "the peeling of one layer, for the crystal as relaxed in r²SCAN+rVV10", "program": "The DFT code for the ground state"}, "notes": ["The remaining notes are on the crystal's structure and ground state.", "r²SCAN+rVV10 can give a metal moments that are too large, or that the real one lacks, and can choose the wrong order."], "caution": "The crystal's structure or ground state is in some doubt; see the notes after the results.", "structure": {"cell": {"a": 16.088, "b": 3.741, "c": 7.641, "beta": 102.74}, "sites": [["Y", "4i", 0.1573, 0, 0.0702], ["Y", "4i", 0.1598, 0, 0.5837], ["Y", "4i", 0.4956, 0, 0.2185], ["C", "2a", 0, 0, 0], ["S", "4i", 0.3318, 0, 0.6677]], "relaxed_in": "r²SCAN+rVV10", "starting_structure": "a calculated one from the Alexandria database"}, "ground_state": {"method": "r²SCAN+rVV10", "program": "dft", "energy_above_hull_meV_per_atom": 96, "magnetic_order": "ferromagnetic", "kind_of_order_is_decided_in_this_method": false}, "notes_on_the_results": {"notes": ["Judged by the lengths of its bonds, the crystal isn't made of layers.", "The remaining notes are on the crystal's structure and ground state.", "The magnetic order is undecided, since no other order was obtained on this structure.", "A distortion to a lower symmetry shifts atoms by up to 0.01 Å, which is averaged out in the structure that is given."]}}